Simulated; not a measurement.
{"material": "amorphous Hf₆₀Al₁₆Zr₁₆Ta₈ oxide", "nominal_atomic_percent": {"Al": 5.41, "Hf": 20.27, "O": 66.22, "Ta": 2.7, "Zr": 5.41}, "how_its_cells_were_made": "The learned potential PET-MAD-S 1.6 cooled 6 melts of about 99 atoms (starting temperature 4000 to 4400 K) at 93 to 260 K/ps, with its pressure corrected to DFT's, to 45% of their starting temperature, and then to 300 K in a few ps. VASP, in r²SCAN+rVV10 without spin, then relaxed each glass's atoms and volume at 0 K. Springs kept the hot anions from pairing. So fast a quench leaves more disorder than a real glass has, and the composition may really crystallise or unmix.", "cell": "Number 1 of 6. One cell's values scatter about the glass's.", "atoms_in_the_cell": {"Al": 5, "Hf": 20, "O": 65, "Ta": 3, "Zr": 5}, "structure": {"method": "A learned potential's quench, last relaxed in r²SCAN+rVV10 by our DFT code.", "cubic_cell_side_angstrom": 10.679, "positions_angstrom": {"Al": [[2.85, 4.18, 4.32], [10.64, 7.87, 2.61], [0.82, 8.5, 7.21], [3.61, 10.46, 10.39], [2.04, 7.49, 4.45]], "Hf": [[3.22, 6.04, 6.84], [7.74, 6.32, 8.77], [2.87, 9.97, 3.07], [5.81, 10.33, 6.02], [2.28, 0.95, 6.16], [9.4, 5.05, 0.58], [2.24, 7.89, 10.5], [1.05, 1.86, 10.6], [1.67, 5.11, 1.7], [7.14, 10.15, 9.06], [0.21, 2.1, 3.77], [7.69, 2.24, 4.5], [6.16, 6.44, 5.45], [4.72, 3.04, 7.12], [4.83, 7.97, 8.76], [6.31, 4.45, 2.62], [8.01, 3.04, 9.28], [10.59, 3.74, 7.24], [9.1, 0.97, 1.08], [1.95, 4.72, 9.36]], "O": [[0.38, 1.36, 1.87], [0.77, 8.4, 8.97], [1.29, 8.8, 3.43], [5.72, 6.02, 8.86], [2.11, 7.81, 6.23], [7.09, 4.21, 4.54], [3.2, 9.26, 9.19], [5.81, 1.98, 5.68], [3.02, 6.71, 8.79], [2.89, 1.35, 10.53], [9.02, 2.29, 2.95], [5.49, 6.2, 3.53], [9.76, 4.57, 5.61], [5.44, 5.69, 1.18], [4.37, 7.66, 0.13], [3.7, 8.22, 3.67], [1.17, 6.14, 10.48], [6.9, 8.15, 9.16], [7.53, 1.22, 10.16], [8.1, 4.93, 1.98], [6.29, 2.35, 3.02], [5.46, 9.74, 7.88], [10.02, 7.66, 6.69], [9.27, 8.93, 2.86], [10.57, 6.1, 1.94], [7.45, 0.28, 2.01], [4.78, 7.34, 6.77], [8.39, 9.66, 0.17], [3.63, 1.4, 7.5], [10.51, 0.33, 10.26], [9.35, 4.67, 8.64], [4.33, 0.71, 2.39], [1.8, 0.83, 4.06], [6.11, 3.15, 8.55], [0.82, 10.26, 6.81], [9.15, 9.64, 8.41], [7.47, 4.84, 10.14], [2.86, 9.57, 1.11], [3.2, 4.48, 0.28], [9.23, 2.22, 7.85], [1.06, 2.93, 8.84], [4.81, 4.88, 6.09], [4.11, 3.77, 3.17], [6.31, 8.59, 5.18], [8.03, 7.03, 4.31], [0.67, 3.87, 0.51], [0.74, 2.26, 6.05], [7.49, 0.3, 7.14], [9.38, 1.19, 5.13], [7.01, 0.21, 4.44], [5.96, 8.6, 2.15], [9.16, 2.88, 0.27], [9.16, 6.99, 10.17], [0.22, 6.86, 4.27], [0.41, 8.5, 0.89], [1.38, 5.12, 7.36], [2.68, 5.83, 4.78], [3.95, 0.08, 5.05], [7.72, 6.19, 6.75], [1.36, 3.79, 3.38], [2.69, 6.81, 1.86], [3.21, 2.83, 5.42], [5.88, 3.15, 0.71], [5.37, 10.53, 10.4], [3.7, 4.27, 8.39]], "Ta": [[9.43, 6.44, 5.39], [9.88, 8.81, 10.12], [4.66, 7.27, 2.05]], "Zr": [[5.12, 4.56, 10.13], [9.56, 0.47, 7.0], [4.54, 1.93, 3.98], [7.43, 9.16, 3.4], [5.94, 1.18, 1.13]]}}, "density": {"method": "The volume that VASP's r²SCAN+rVV10 gave after the learned potential's quench.", "known_error": "It was 4% from the measured density (root mean square) in 45 oxide glasses and dense films.", "g_per_cm3": 7.83}, "thermal_conductivity": {"method": "Calculated by the harmonic theory of Allen and Feldman, in r²SCAN+rVV10 without spin, by our plane-wave PAW DFT code. That relaxed the cell's atoms again at its volume, to 0.003 eV/Å, and found its force constants by perturbation theory, at 500 eV and Γ. They were interpolated to 4×4×4 wavevectors, with the long-ranged forces of the Born charges. A mode's diffusivity sums its couplings to the others by the heat flux, and we gave that sum's delta function a Gaussian's standard deviation of 1.2 meV, which is four spacings of the lower half of the modes. The modes have Bose–Einstein statistics, and the structure is frozen at every temperature. Anharmonicity, the long free paths of sound waves, any electrons' heat and a film's interfaces are left out.", "known_error": "It usually reads low, and it failed its check on films. For about 55 bulk oxide glasses at room temperature, it gave a median 0.8 of the measured value, and 0.65 to 1.1 for eight in ten. About a quarter of those were measured as diffusivities, which we multiplied by our own heat capacities. For 19 oxide and nitride films the median was 0.8 too, but that range was 0.5 to 1.6, and it predicted the changes between one laboratory's films no better than assuming none. In–Zn and In–Ga–Zn oxides read 0.45 to 0.75, and no oxide of Hf or Zr could be checked. Other temperatures are nearly unchecked, and the cold values can be much lower still, as Si₃N₄'s was at 100 K.", "at_300_k_w_per_m_k": 0.821, "along_x_y_and_z_at_300_k_w_per_m_k": [0.884, 0.804, 0.774], "by_temperature_w_per_m_k": {"100 K": 0.378, "150 K": 0.536, "200 K": 0.66, "250 K": 0.753, "300 K": 0.821, "400 K": 0.907, "500 K": 0.957, "600 K": 0.986}}, "dielectric_response": {"method": "Perturbation theory in r²SCAN+rVV10 by our DFT code, on a shifted 2×2×2 mesh, with the ions' part from the harmonic modes at Γ. One soft mode can dominate that part in a cell.", "known_error": "These weren't themselves checked against measurements. In 356 oxide cells both constants were a median 2% above those of a method in VASP, whose static constant erred by about 25% against measured oxides. That one was 1.6 to 1.8 times too high for five of nine films with much La or Zr, and only 0.4 to 0.6 of the four highest measured constants, those of Nb₂O₅, SrTa₂O₆, LaLuO₃ and a bismuth borate.", "electronic_dielectric_constant": 4.18, "static_dielectric_constant": 16.9, "mean_born_charges_e": {"Al": 3.11, "Hf": 4.92, "O": -2.4, "Ta": 5.84, "Zr": 4.94}}, "notes_on_the_results": {"remarks": ["1 of the 6 melts showed Bragg peaks at first, and ended amorphous only when cooled again, faster."]}, "run_times": ["r²SCAN+rVV10 relaxation, perturbation theory with a field and Allen–Feldman sums in our DFT code (98 atoms): 700 s on 16 vCPUs (AMD EPYC)."]}